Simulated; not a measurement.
{"formula": "Y8Ga3Te4Se", "space_group": "R-3m", "property": "plasma frequency and Fermi velocity", "method": {"name": "r²SCAN+rVV10", "program": "The DFT code and BoltzTraP2 26.3.1", "known_error": "In our tests on 28 metals, its plasma frequencies missed the measured ones by 13% in the median and were mostly too high, most of all in the magnets Fe and FeSn, at 1.7 and 2.6 times the measured."}, "notes": ["BoltzTraP2 interpolated the bands from 146 irreducible k-points. The sums over the Fermi surface are at 300 K, without spin–orbit coupling. The plasma frequency is Drude's, unscreened. All electrons are taken to have one mean free path λ, which isn't calculated. Correlations that make electrons heavier are left out."], "structure": {"cell": {"a": 8.365, "c": 21.557}, "sites": [["Y", "6c", 0, 0, 0.2436], ["Y", "18h", 0.1639, 0.8361, 0.0917], ["Ga", "9d", 0.5, 0, 0.5], ["Te", "3a", 0, 0, 0], ["Te", "9e", 0.5, 0, 0], ["Se", "3b", 0, 0, 0.5]], "relaxed_in": "r²SCAN+rVV10", "starting_structure": "a calculated one from the Alexandria database"}, "values": {"plasma_frequency_eV": 1.92, "rms_fermi_velocity_1e5_m_per_s": 2.93, "resistivity_times_mean_free_path_1e-16_ohm_m2": 42.4, "lowest_plasma_frequency_eV": 1.66, "highest_plasma_frequency_eV": 2.03, "resistivity_times_mean_free_path_along_best_axis_1e-16_ohm_m2": 36.5, "resistivity_times_mean_free_path_along_worst_axis_1e-16_ohm_m2": 62.4}, "ground_state": {"method": "r²SCAN+rVV10", "program": "dft", "energy_above_hull_meV_per_atom": 37, "magnetic_order": "none"}, "notes_on_the_results": {"notes": ["The plasma frequency is 2.03 eV in the ab plane and 1.66 along c, with a root mean square of 1.92. On their own k-mesh, these sums have 0.45 states per eV and atom at the Fermi level.", "The resistivity times λ is 36.5 × 10⁻¹⁶ Ω m² in the ab plane and 62.4 along c, with a harmonic mean of 42.4."]}, "run_times": {"this_property": ["r²SCAN+rVV10 single point with band energies, 5 runs (16 atoms, 5×5×5 k-mesh): from 10 s (bands at 32 k-points) to 37 s (bands at 320 k-points) on 16 vCPUs (AMD EPYC), summing to 1.9 min.", "BoltzTraP2, band interpolation and Boltzmann transport, 3 runs (16 atoms, 7 bands): from 2 s (146 irreducible k-points) to 3 s (65 irreducible k-points) on 4 vCPUs (AMD EPYC), summing to 8 s.", "Together these used 31 vCPU-minutes."]}}